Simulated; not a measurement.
{"material": "amorphous Y₀.₉Hf₀.₁O₁.₁₃N₀.₂₈ on GaN", "family": "amorphous insulators on GaN and silicon carbide", "design": {"channel": "GaN", "host": "Y", "guest": "Hf", "share": 0.1, "nitrogen": 0.2}, "what": "one periodic stack of amorphous Y₀.₉Hf₀.₁O₁.₁₃N₀.₂₈ and GaN(0001), with two interfaces", "formula": "Ga120Hf4Y40H18N134O56", "method": "Quenched from the melt with the learned potential PET-MAD, and partly relaxed in r²SCAN with the channel's inner planes held. The barriers use this stack's line-up, HSE06 edges for the channel, and dielectric-dependent PBE0 edges for the vibrating glass. The channel is two mirrored halves, whose backs are capped with hydrogen and face each other across a gap.", "check_against_measurements": {"summary": "Barriers for holes were compared with 18 photoemission values from three groups, mostly of simple oxides on GaN. A change of insulator within one group's values was 0.63 eV off, against 1.03 eV for predicting no change, but among the metal oxides alone it was hardly better than predicting no change. Barriers for electrons failed the same check (1.6 eV off, no better than no change), and oxynitrides, the interface's own dipole and the other properties are unchecked.", "properties": {"barrier for holes": {"bar": "missed, with an error in a change of 0.63 eV, where 0.5 was allowed and predicting no change gives 1.03", "least_change_taken_as_resolved": "0.65 eV"}}, "failed": {"barrier for electrons": "an error in a change of 1.63 eV, against a bar of 0.50 and 1.60 for predicting no change"}}, "known_limit": "Against 12 measured cases on GaN and SiC, ten of this method's conduction edges were within about 0.8 eV, as often high as low. MgO's was about 3 eV too low, and that of an oxide of Al and Ti 1.5 eV too high. So a change in the barrier for electrons between insulators was no better than predicting none.", "caveats": ["By our own rule, a cell is partly crystallised if its cations' strongest Bragg peak is over half a perfect crystal's. Glassy ones have 0.15 to 0.4 of it, and some lie between.", "The hybrid's gaps of these glasses can miss those of real films by about 2 eV either way. Silica's is 9.9 eV against a measured 8.9 (Afanas'ev and Stesmans, 2000), and MgO's barriers on GaN are 2.3 eV for holes and 0.1 for electrons, against a measured 1.2 and 2.8 (Supardan and colleagues, 2019)."], "quench_ps": 13.8, "partly_crystallised": false, "strongest_bragg_peak_of_the_cations": 0.36, "barriers_ev": {"electrons": 1.384, "holes": -0.582}, "r2scan_gap_at_one_k_point_ev": 1.382, "largest_force_left_ev_angstrom": 0.081, "structure_from_learned_potential": {"lattice_angstrom": [[9.567, 5.524, 0.0], [-9.567, 5.524, 0.0], [0.0, 0.0, 47.767]], "sites_fractional": [["Ga", 0.0021, 0.5045, 0.5918], ["Ga", 0.1643, 0.8328, 0.5877], ["Ga", 0.0036, 0.0, 0.5904], ["Ga", 0.1652, 0.3431, 0.5888], ["Ga", 0.3419, 0.672, 0.5882], ["Ga", 0.3451, 0.1694, 0.5901], ["Ga", 0.4942, 0.498, 0.5879], ["Ga", 0.6686, 0.836, 0.5793], ["Ga", 0.4964, 0.0011, 0.585], ["Ga", 0.6716, 0.3378, 0.5787], ["Ga", 0.8252, 0.66, 0.5911], ["Ga", 0.832, 0.1672, 0.5866], ["N", 0.1706, 0.6665, 0.575], ["N", 0.3304, 0.001, 0.573], ["N", 0.1727, 0.173, 0.5771], ["N", 0.3327, 0.5018, 0.5738], ["N", 0.5029, 0.8377, 0.5724], ["N", 0.5029, 0.337, 0.5733], ["N", 0.6628, 0.6651, 0.5744], ["N", 0.8379, 0.0026, 0.5741], ["N", 0.6658, 0.1671, 0.5726], ["N", 0.8397, 0.5042, 0.5734], ["N", 0.9922, 0.8298, 0.5752], ["N", 0.997, 0.336, 0.5748], ["Ga", 0.1668, 0.6663, 0.534], ["Ga", 0.3315, 0.0, 0.5328], ["Ga", 0.1679, 0.1679, 0.5347], ["Ga", 0.3326, 0.5, 0.5331], ["Ga", 0.498, 0.8328, 0.5315], ["Ga", 0.4977, 0.333, 0.5321], ["Ga", 0.6668, 0.6641, 0.5326], ["Ga", 0.8368, 0.0022, 0.5323], ["Ga", 0.6666, 0.1651, 0.5315], ["Ga", 0.8377, 0.5035, 0.5325], ["Ga", 0.9989, 0.8331, 0.5342], ["Ga", 0.0007, 0.3354, 0.5337], ["N", 0.0, 0.5, 0.5196], ["N", 0.1667, 0.8333, 0.5196], ["N", 0.0, 0.0, 0.5196], ["N", 0.1667, 0.3333, 0.5196], ["N", 0.3333, 0.6667, 0.5196], ["N", 0.3333, 0.1667, 0.5196], ["N", 0.5, 0.5, 0.5196], ["N", 0.6667, 0.8333, 0.5196], ["N", 0.5, 0.0, 0.5196], ["N", 0.6667, 0.3333, 0.5196], ["N", 0.8333, 0.6667, 0.5196], ["N", 0.8333, 0.1667, 0.5196], ["Ga", 0.0, 0.5, 0.4786], ["Ga", 0.1667, 0.8333, 0.4786], ["Ga", 0.0, 0.0, 0.4786], ["Ga", 0.1667, 0.3333, 0.4786], ["Ga", 0.3333, 0.6667, 0.4786], ["Ga", 0.3333, 0.1667, 0.4786], ["Ga", 0.5, 0.5, 0.4786], ["Ga", 0.6667, 0.8333, 0.4786], ["Ga", 0.5, 0.0, 0.4786], ["Ga", 0.6667, 0.3333, 0.4786], ["Ga", 0.8333, 0.6667, 0.4786], ["Ga", 0.8333, 0.1667, 0.4786], ["N", 0.1667, 0.6667, 0.4652], ["N", 0.3333, 1.0, 0.4652], ["N", 0.1667, 0.1667, 0.4652], ["N", 0.3333, 0.5, 0.4652], ["N", 0.5, 0.8333, 0.4652], ["N", 0.5, 0.3333, 0.4652], ["N", 0.6667, 0.6667, 0.4652], ["N", 0.8333, 1.0, 0.4652], ["N", 0.6667, 0.1667, 0.4652], ["N", 0.8333, 0.5, 0.4652], ["N", 0.0, 0.8333, 0.4652], ["N", 1.0, 0.3333, 0.4652], ["Ga", 0.1667, 0.6667, 0.4243], ["Ga", 0.3333, 1.0, 0.4243], ["Ga", 0.1667, 0.1667, 0.4243], ["Ga", 0.3333, 0.5, 0.4243], ["Ga", 0.5, 0.8333, 0.4243], ["Ga", 0.5, 0.3333, 0.4243], ["Ga", 0.6667, 0.6667, 0.4243], ["Ga", 0.8333, 1.0, 0.4243], ["Ga", 0.6667, 0.1667, 0.4243], ["Ga", 0.8333, 0.5, 0.4243], ["Ga", 0.0, 0.8333, 0.4243], ["Ga", 1.0, 0.3333, 0.4243], ["N", 0.0, 0.5, 0.4109], ["N", 0.1667, 0.8333, 0.4109], ["N", 0.0, 0.0, 0.4109], ["N", 0.1667, 0.3333, 0.4109], ["N", 0.3333, 0.6667, 0.4109], ["N", 0.3333, 0.1667, 0.4109], ["N", 0.5, 0.5, 0.4109], ["N", 0.6667, 0.8333, 0.4109], ["N", 0.5, 0.0, 0.4109], ["N", 0.6667, 0.3333, 0.4109], ["N", 0.8333, 0.6667, 0.4109], ["N", 0.8333, 0.1667, 0.4109], ["Ga", 0.0, 0.5, 0.3699], ["Ga", 0.1667, 0.8333, 0.3699], ["Ga", 0.0, 0.0, 0.3699], ["Ga", 0.1667, 0.3333, 0.3699], ["Ga", 0.3333, 0.6667, 0.3699], ["Ga", 0.3333, 0.1667, 0.3699], ["Ga", 0.5, 0.5, 0.3699], ["Ga", 0.6667, 0.8333, 0.3699], ["Ga", 0.5, 0.0, 0.3699], ["Ga", 0.6667, 0.3333, 0.3699], ["Ga", 0.8333, 0.6667, 0.3699], ["Ga", 0.8333, 0.1667, 0.3699], ["N", 0.1667, 0.6667, 0.3565], ["N", 0.3333, 1.0, 0.3565], ["N", 0.1667, 0.1667, 0.3565], ["N", 0.3333, 0.5, 0.3565], ["N", 0.5, 0.8333, 0.3565], ["N", 0.5, 0.3333, 0.3565], ["N", 0.6667, 0.6667, 0.3565], ["N", 0.8333, 1.0, 0.3565], ["N", 0.6667, 0.1667, 0.3565], ["N", 0.8333, 0.5, 0.3565], ["N", 0.0, 0.8333, 0.3565], ["N", 1.0, 0.3333, 0.3565], ["H", 0.3333, 1.0, 0.3351], ["H", 0.1667, 0.1667, 0.3351], ["H", 0.3333, 0.5, 0.3351], ["H", 0.5, 0.8333, 0.3351], ["H", 0.6667, 0.6667, 0.3351], ["H", 0.6667, 0.1667, 0.3351], ["H", 0.8333, 0.5, 0.3351], ["H", 0.0, 0.8333, 0.3351], ["H", 1.0, 0.3333, 0.3351], ["Ga", 0.9924, 0.4929, 0.9993], ["Ga", 0.168, 0.8339, 0.9987], ["Ga", 0.0003, 0.0025, 0.007], ["Ga", 0.1683, 0.3395, 0.9951], ["Ga", 0.3315, 0.6658, 0.0078], ["Ga", 0.3285, 0.1633, 0.9995], ["Ga", 0.5031, 0.5049, 0.001], ["Ga", 0.6751, 0.8332, 0.0011], ["Ga", 0.5031, 0.0006, 0.998], ["Ga", 0.6609, 0.3352, 0.9961], ["Ga", 0.8354, 0.6654, 0.0001], ["Ga", 0.8386, 0.1699, 0.9992], ["N", 0.1623, 0.6645, 0.0131], ["N", 0.3358, 0.9985, 0.0126], ["N", 0.1661, 0.172, 0.013], ["N", 0.3351, 0.5004, 0.0141], ["N", 0.5038, 0.8338, 0.0127], ["N", 0.4944, 0.3329, 0.0127], ["N", 0.6704, 0.6665, 0.0144], ["N", 0.8337, 0.0024, 0.015], ["N", 0.6676, 0.169, 0.0112], ["N", 0.8285, 0.4971, 0.0132], ["N", 0.0022, 0.8345, 0.0132], ["N", 0.0035, 0.3342, 0.0133], ["Ga", 0.1637, 0.6659, 0.055], ["Ga", 0.3341, 0.0001, 0.0538], ["Ga", 0.1688, 0.1699, 0.0545], ["Ga", 0.3331, 0.4975, 0.0552], ["Ga", 0.5023, 0.8357, 0.055], ["Ga", 0.5003, 0.3331, 0.0538], ["Ga", 0.6672, 0.6662, 0.0549], ["Ga", 0.8326, 0.0012, 0.0557], ["Ga", 0.6672, 0.1682, 0.053], ["Ga", 0.8318, 0.4984, 0.0539], ["Ga", 0.0001, 0.8319, 0.055], ["Ga", 0.0011, 0.3334, 0.0537], ["N", 0.0, 0.5, 0.0678], ["N", 0.1667, 0.8333, 0.0678], ["N", 0.0, 0.0, 0.0678], ["N", 0.1667, 0.3333, 0.0678], ["N", 0.3333, 0.6667, 0.0678], ["N", 0.3333, 0.1667, 0.0678], ["N", 0.5, 0.5, 0.0678], ["N", 0.6667, 0.8333, 0.0678], ["N", 0.5, 0.0, 0.0678], ["N", 0.6667, 0.3333, 0.0678], ["N", 0.8333, 0.6667, 0.0678], ["N", 0.8333, 0.1667, 0.0678], ["Ga", 0.0, 0.5, 0.1087], ["Ga", 0.1667, 0.8333, 0.1087], ["Ga", 0.0, 0.0, 0.1087], ["Ga", 0.1667, 0.3333, 0.1087], ["Ga", 0.3333, 0.6667, 0.1087], ["Ga", 0.3333, 0.1667, 0.1087], ["Ga", 0.5, 0.5, 0.1087], ["Ga", 0.6667, 0.8333, 0.1087], ["Ga", 0.5, 0.0, 0.1087], ["Ga", 0.6667, 0.3333, 0.1087], ["Ga", 0.8333, 0.6667, 0.1087], ["Ga", 0.8333, 0.1667, 0.1087], ["N", 0.1667, 0.6667, 0.1221], ["N", 0.3333, 1.0, 0.1221], ["N", 0.1667, 0.1667, 0.1221], ["N", 0.3333, 0.5, 0.1221], ["N", 0.5, 0.8333, 0.1221], ["N", 0.5, 0.3333, 0.1221], ["N", 0.6667, 0.6667, 0.1221], ["N", 0.8333, 1.0, 0.1221], ["N", 0.6667, 0.1667, 0.1221], ["N", 0.8333, 0.5, 0.1221], ["N", 0.0, 0.8333, 0.1221], ["N", 1.0, 0.3333, 0.1221], ["Ga", 0.1667, 0.6667, 0.1631], ["Ga", 0.3333, 1.0, 0.1631], ["Ga", 0.1667, 0.1667, 0.1631], ["Ga", 0.3333, 0.5, 0.1631], ["Ga", 0.5, 0.8333, 0.1631], ["Ga", 0.5, 0.3333, 0.1631], ["Ga", 0.6667, 0.6667, 0.1631], ["Ga", 0.8333, 1.0, 0.1631], ["Ga", 0.6667, 0.1667, 0.1631], ["Ga", 0.8333, 0.5, 0.1631], ["Ga", 0.0, 0.8333, 0.1631], ["Ga", 1.0, 0.3333, 0.1631], ["N", 0.0, 0.5, 0.1765], ["N", 0.1667, 0.8333, 0.1765], ["N", 0.0, 0.0, 0.1765], ["N", 0.1667, 0.3333, 0.1765], ["N", 0.3333, 0.6667, 0.1765], ["N", 0.3333, 0.1667, 0.1765], ["N", 0.5, 0.5, 0.1765], ["N", 0.6667, 0.8333, 0.1765], ["N", 0.5, 0.0, 0.1765], ["N", 0.6667, 0.3333, 0.1765], ["N", 0.8333, 0.6667, 0.1765], ["N", 0.8333, 0.1667, 0.1765], ["Ga", 0.0, 0.5, 0.2175], ["Ga", 0.1667, 0.8333, 0.2175], ["Ga", 0.0, 0.0, 0.2175], ["Ga", 0.1667, 0.3333, 0.2175], ["Ga", 0.3333, 0.6667, 0.2175], ["Ga", 0.3333, 0.1667, 0.2175], ["Ga", 0.5, 0.5, 0.2175], ["Ga", 0.6667, 0.8333, 0.2175], ["Ga", 0.5, 0.0, 0.2175], ["Ga", 0.6667, 0.3333, 0.2175], ["Ga", 0.8333, 0.6667, 0.2175], ["Ga", 0.8333, 0.1667, 0.2175], ["N", 0.1667, 0.6667, 0.2309], ["N", 0.3333, 1.0, 0.2309], ["N", 0.1667, 0.1667, 0.2309], ["N", 0.3333, 0.5, 0.2309], ["N", 0.5, 0.8333, 0.2309], ["N", 0.5, 0.3333, 0.2309], ["N", 0.6667, 0.6667, 0.2309], ["N", 0.8333, 1.0, 0.2309], ["N", 0.6667, 0.1667, 0.2309], ["N", 0.8333, 0.5, 0.2309], ["N", 0.0, 0.8333, 0.2309], ["N", 1.0, 0.3333, 0.2309], ["H", 0.3333, 1.0, 0.2522], ["H", 0.1667, 0.1667, 0.2522], ["H", 0.3333, 0.5, 0.2522], ["H", 0.5, 0.8333, 0.2522], ["H", 0.6667, 0.6667, 0.2522], ["H", 0.6667, 0.1667, 0.2522], ["H", 0.8333, 0.5, 0.2522], ["H", 0.0, 0.8333, 0.2522], ["H", 1.0, 0.3333, 0.2522], ["O", 0.2957, 0.1374, 0.9618], ["O", 0.7639, 0.1698, 0.9109], ["Y", 0.6823, 0.9844, 0.9374], ["Hf", 0.9897, 0.6866, 0.6483], ["O", 0.7161, 0.6672, 0.848], ["N", 0.9617, 0.6735, 0.7492], ["Y", 0.785, 0.9651, 0.7448], ["Y", 0.4881, 0.8399, 0.7055], ["Y", 0.7874, 0.8743, 0.825], ["Y", 0.9209, 0.9545, 0.6746], ["Y", 0.6301, 0.2543, 0.8169], ["O", 0.8229, 0.2429, 0.8196], ["Y", 0.6056, 0.4108, 0.6478], ["O", 0.3972, 0.6862, 0.6252], ["O", 0.4523, 0.2905, 0.8038], ["N", 0.1991, 0.3799, 0.9571], ["O", 0.0429, 0.3363, 0.8758], ["N", 0.0426, 0.657, 0.8508], ["O", 0.2777, 0.9231, 0.8922], ["Y", 0.6825, 0.3226, 0.9164], ["O", 0.314, 0.8137, 0.7318], ["Y", 0.4001, 0.3328, 0.9377], ["O", 0.8874, 0.2264, 0.743], ["O", 0.7018, 0.9713, 0.8511], ["Hf", 0.3205, 0.988, 0.6481], ["Y", 0.0818, 0.286, 0.7177], ["Y", 0.0178, 0.8961, 0.7671], ["O", 0.902, 0.4724, 0.9041], ["O", 0.1728, 0.3103, 0.8027], ["N", 0.3865, 0.1817, 0.6293], ["O", 0.3931, 0.631, 0.6842], ["N", 0.1603, 0.8328, 0.6265], ["O", 0.1663, 0.8227, 0.9606], ["Y", 0.4087, 0.97, 0.7644], ["Y", 0.4351, 0.5236, 0.7204], ["Y", 0.2292, 0.0692, 0.7169], ["O", 0.9593, 0.4729, 0.9618], ["O", 0.1393, 0.7087, 0.6785], ["N", 0.3501, 0.449, 0.9031], ["Y", 0.2198, 0.5942, 0.6538], ["Y", 0.2271, 0.1362, 0.8092], ["Hf", 0.6395, 0.0401, 0.6521], ["O", 0.1733, 0.6051, 0.9208], ["O", 0.6182, 0.3373, 0.9594], ["O", 0.7528, 0.4935, 0.8042], ["O", 0.2346, 0.5079, 0.7386], ["O", 0.6381, 0.7379, 0.727], ["N", 0.7842, 0.6083, 0.629], ["Y", 0.9573, 0.2352, 0.7899], ["Y", 0.4746, 0.8475, 0.8319], ["O", 0.1974, 0.0359, 0.6722], ["O", 0.729, 0.223, 0.6749], ["Y", 0.8116, 0.2013, 0.8649], ["O", 0.0113, 0.0234, 0.6285], ["O", 0.7189, 0.8424, 0.9639], ["O", 0.652, 0.5263, 0.9086], ["O", 0.4897, 0.9903, 0.6229], ["Y", 0.568, 0.5323, 0.8104], ["Y", 0.3432, 0.5847, 0.9359], ["O", 0.3084, 0.7559, 0.7962], ["Y", 0.7824, 0.6506, 0.717], ["N", 0.9779, 0.984, 0.7233], ["O", 0.9016, 0.7451, 0.68], ["N", 0.2507, 0.0474, 0.7661], ["Y", 0.5248, 0.6202, 0.8764], ["Y", 0.1501, 0.5733, 0.8763], ["Y", 0.8367, 0.4558, 0.7678], ["O", 0.799, 0.1497, 0.6244], ["O", 0.1551, 0.367, 0.628], ["O", 0.5025, 0.9762, 0.9587], ["O", 0.584, 0.5221, 0.683], ["Y", 0.9456, 0.3112, 0.6542], ["Y", 0.6702, 0.2073, 0.7216], ["Y", 0.56, 0.6722, 0.6528], ["O", 0.4128, 0.4713, 0.8423], ["O", 0.4791, 0.4772, 0.6262], ["O", 0.0381, 0.19, 0.6758], ["Y", 0.0032, 0.6572, 0.9336], ["O", 0.8556, 0.1554, 0.9615], ["N", 0.0002, 0.514, 0.6317], ["O", 0.2953, 0.2912, 0.7206], ["O", 0.0462, 0.486, 0.7844], ["O", 0.4495, 0.195, 0.9127], ["N", 0.22, 0.1172, 0.8562], ["O", 0.4596, 0.4948, 0.7668], ["O", 0.6222, 0.2195, 0.7701], ["Y", 0.1224, 0.6316, 0.7218], ["O", 0.4511, 0.1351, 0.7246], ["O", 0.5795, 0.7485, 0.8083], ["N", 0.6856, 0.8999, 0.6682], ["O", 0.0549, 0.878, 0.8141], ["O", 0.4559, 0.0369, 0.8275], ["Y", 0.2318, 0.3207, 0.8654], ["O", 0.3729, 0.6938, 0.8638], ["Y", 0.2766, 0.5312, 0.7835], ["Y", 0.3327, 0.9923, 0.9364], ["Y", 0.0922, 0.8737, 0.8669], ["Y", 0.0859, 0.6906, 0.8066], ["O", 0.0645, 0.4412, 0.6911], ["Y", 0.9941, 0.3417, 0.9333], ["Y", 0.8166, 0.5542, 0.8686], ["O", 0.6019, 0.9935, 0.7374], ["O", 0.4572, 0.972, 0.6757], ["O", 0.5162, 0.5442, 0.9614], ["O", 0.9373, 0.7544, 0.8991], ["O", 0.8423, 0.6708, 0.9614], ["O", 0.5886, 0.7567, 0.9165], ["Hf", 0.6886, 0.6694, 0.9386], ["Y", 0.4667, 0.2916, 0.7576], ["N", 0.8925, 0.0002, 0.7858], ["Y", 0.4187, 0.1226, 0.869], ["Y", 0.1998, 0.2057, 0.6445], ["N", 0.663, 0.2976, 0.8651], ["O", 0.6904, 0.425, 0.7317]]}, "structure_after_r2scan": {"lattice_angstrom": [[9.567, 5.524, 0.0], [-9.567, 5.524, 0.0], [0.0, 0.0, 47.767]], "sites_fractional": [["Ga", 0.9996, 0.5025, 0.592], ["Ga", 0.1618, 0.8309, 0.5881], ["Ga", 0.0011, 0.9985, 0.5903], ["Ga", 0.1633, 0.3419, 0.5892], ["Ga", 0.3398, 0.6707, 0.5887], ["Ga", 0.3427, 0.1685, 0.5905], ["Ga", 0.4926, 0.4974, 0.5882], ["Ga", 0.6671, 0.8352, 0.5799], ["Ga", 0.4948, 0.0003, 0.5854], ["Ga", 0.6709, 0.3388, 0.58], ["Ga", 0.823, 0.657, 0.591], ["Ga", 0.8292, 0.1655, 0.5872], ["N", 0.1692, 0.6654, 0.5752], ["N", 0.3286, 0.9998, 0.5733], ["N", 0.1706, 0.172, 0.577], ["N", 0.3309, 0.501, 0.5739], ["N", 0.5011, 0.8368, 0.5727], ["N", 0.5015, 0.3364, 0.5735], ["N", 0.6612, 0.6643, 0.5744], ["N", 0.8361, 0.0022, 0.5741], ["N", 0.6639, 0.1668, 0.573], ["N", 0.8392, 0.5032, 0.5731], ["N", 0.9908, 0.8288, 0.5751], ["N", 0.9948, 0.3338, 0.575], ["Ga", 0.1667, 0.6661, 0.5343], ["Ga", 0.3313, 0.9999, 0.5332], ["Ga", 0.1677, 0.168, 0.535], ["Ga", 0.3323, 0.4999, 0.5335], ["Ga", 0.4978, 0.8328, 0.532], ["Ga", 0.4979, 0.333, 0.5325], ["Ga", 0.6666, 0.6641, 0.5329], ["Ga", 0.8365, 0.0022, 0.5326], ["Ga", 0.6665, 0.1656, 0.5321], ["Ga", 0.8374, 0.5029, 0.5327], ["Ga", 0.9986, 0.8328, 0.5344], ["Ga", 0.0003, 0.3351, 0.534], ["N", 0.0, 0.5, 0.5196], ["N", 0.1667, 0.8333, 0.5196], ["N", 0.0, 0.0, 0.5196], ["N", 0.1667, 0.3333, 0.5196], ["N", 0.3333, 0.6667, 0.5196], ["N", 0.3333, 0.1667, 0.5196], ["N", 0.5, 0.5, 0.5196], ["N", 0.6667, 0.8333, 0.5196], ["N", 0.5, 0.0, 0.5196], ["N", 0.6667, 0.3333, 0.5196], ["N", 0.8333, 0.6667, 0.5196], ["N", 0.8333, 0.1667, 0.5196], ["Ga", 0.0, 0.5, 0.4786], ["Ga", 0.1667, 0.8333, 0.4786], ["Ga", 0.0, 0.0, 0.4786], ["Ga", 0.1667, 0.3333, 0.4786], ["Ga", 0.3333, 0.6667, 0.4786], ["Ga", 0.3333, 0.1667, 0.4786], ["Ga", 0.5, 0.5, 0.4786], ["Ga", 0.6667, 0.8333, 0.4786], ["Ga", 0.5, 0.0, 0.4786], ["Ga", 0.6667, 0.3333, 0.4786], ["Ga", 0.8333, 0.6667, 0.4786], ["Ga", 0.8333, 0.1667, 0.4786], ["N", 0.1667, 0.6667, 0.4652], ["N", 0.3333, 1.0, 0.4652], ["N", 0.1667, 0.1667, 0.4652], ["N", 0.3333, 0.5, 0.4652], ["N", 0.5, 0.8333, 0.4652], ["N", 0.5, 0.3333, 0.4652], ["N", 0.6667, 0.6667, 0.4652], ["N", 0.8333, 1.0, 0.4652], ["N", 0.6667, 0.1667, 0.4652], ["N", 0.8333, 0.5, 0.4652], ["N", 0.0, 0.8333, 0.4652], ["N", 1.0, 0.3333, 0.4652], ["Ga", 0.1667, 0.6667, 0.4243], ["Ga", 0.3333, 1.0, 0.4243], ["Ga", 0.1667, 0.1667, 0.4243], ["Ga", 0.3333, 0.5, 0.4243], ["Ga", 0.5, 0.8333, 0.4243], ["Ga", 0.5, 0.3333, 0.4243], ["Ga", 0.6667, 0.6667, 0.4243], ["Ga", 0.8333, 1.0, 0.4243], ["Ga", 0.6667, 0.1667, 0.4243], ["Ga", 0.8333, 0.5, 0.4243], ["Ga", 0.0, 0.8333, 0.4243], ["Ga", 1.0, 0.3333, 0.4243], ["N", 0.0, 0.5, 0.4109], ["N", 0.1667, 0.8333, 0.4109], ["N", 0.0, 0.0, 0.4109], ["N", 0.1667, 0.3333, 0.4109], ["N", 0.3333, 0.6667, 0.4109], ["N", 0.3333, 0.1667, 0.4109], ["N", 0.5, 0.5, 0.4109], ["N", 0.6667, 0.8333, 0.4109], ["N", 0.5, 0.0, 0.4109], ["N", 0.6667, 0.3333, 0.4109], ["N", 0.8333, 0.6667, 0.4109], ["N", 0.8333, 0.1667, 0.4109], ["Ga", 0.0, 0.5, 0.3699], ["Ga", 0.1667, 0.8333, 0.3699], ["Ga", 0.0, 0.0, 0.3699], ["Ga", 0.1667, 0.3333, 0.3699], ["Ga", 0.3333, 0.6667, 0.3699], ["Ga", 0.3333, 0.1667, 0.3699], ["Ga", 0.5, 0.5, 0.3699], ["Ga", 0.6667, 0.8333, 0.3699], ["Ga", 0.5, 0.0, 0.3699], ["Ga", 0.6667, 0.3333, 0.3699], ["Ga", 0.8333, 0.6667, 0.3699], ["Ga", 0.8333, 0.1667, 0.3699], ["N", 0.1667, 0.6667, 0.3565], ["N", 0.3333, 1.0, 0.3565], ["N", 0.1667, 0.1667, 0.3565], ["N", 0.3333, 0.5, 0.3565], ["N", 0.5, 0.8333, 0.3565], ["N", 0.5, 0.3333, 0.3565], ["N", 0.6667, 0.6667, 0.3565], ["N", 0.8333, 1.0, 0.3565], ["N", 0.6667, 0.1667, 0.3565], ["N", 0.8333, 0.5, 0.3565], ["N", 0.0, 0.8333, 0.3565], ["N", 1.0, 0.3333, 0.3565], ["H", 0.3333, 1.0, 0.3351], ["H", 0.1667, 0.1667, 0.3351], ["H", 0.3333, 0.5, 0.3351], ["H", 0.5, 0.8333, 0.3351], ["H", 0.6667, 0.6667, 0.3351], ["H", 0.6667, 0.1667, 0.3351], ["H", 0.8333, 0.5, 0.3351], ["H", 0.0, 0.8333, 0.3351], ["H", 1.0, 0.3333, 0.3351], ["Ga", 0.9923, 0.4915, 0.9996], ["Ga", 0.1672, 0.8325, 0.9996], ["Ga", 0.9998, 0.0011, 0.0061], ["Ga", 0.1696, 0.3391, 0.9952], ["Ga", 0.3315, 0.6635, 0.0069], ["Ga", 0.3303, 0.1649, 0.9992], ["Ga", 0.505, 0.5058, 0.999], ["Ga", 0.6774, 0.8307, 0.9996], ["Ga", 0.5041, 0.9988, 0.9979], ["Ga", 0.661, 0.3323, 0.9963], ["Ga", 0.8331, 0.6621, 1.0], ["Ga", 0.8389, 0.1689, 0.9991], ["N", 0.1629, 0.6632, 0.0134], ["N", 0.3368, 0.9985, 0.0125], ["N", 0.1661, 0.1698, 0.013], ["N", 0.3371, 0.4998, 0.014], ["N", 0.5051, 0.8318, 0.0122], ["N", 0.496, 0.334, 0.0126], ["N", 0.6704, 0.6655, 0.0142], ["N", 0.8335, 0.0008, 0.0147], ["N", 0.6677, 0.1667, 0.0116], ["N", 0.8284, 0.4949, 0.0135], ["N", 0.0007, 0.8329, 0.0133], ["N", 0.0035, 0.333, 0.0134], ["Ga", 0.164, 0.6655, 0.0548], ["Ga", 0.3346, 0.0005, 0.0536], ["Ga", 0.1683, 0.1694, 0.0542], ["Ga", 0.3338, 0.4975, 0.0547], ["Ga", 0.5025, 0.8353, 0.0543], ["Ga", 0.5004, 0.3339, 0.0533], ["Ga", 0.6668, 0.6659, 0.0544], ["Ga", 0.8324, 0.0008, 0.0551], ["Ga", 0.6672, 0.1679, 0.0529], ["Ga", 0.8316, 0.4982, 0.0538], ["Ga", 0.9996, 0.8319, 0.0547], ["Ga", 0.001, 0.3332, 0.0536], ["N", 0.0, 0.5, 0.0678], ["N", 0.1667, 0.8333, 0.0678], ["N", 0.0, 0.0, 0.0678], ["N", 0.1667, 0.3333, 0.0678], ["N", 0.3333, 0.6667, 0.0678], ["N", 0.3333, 0.1667, 0.0678], ["N", 0.5, 0.5, 0.0678], ["N", 0.6667, 0.8333, 0.0678], ["N", 0.5, 0.0, 0.0678], ["N", 0.6667, 0.3333, 0.0678], ["N", 0.8333, 0.6667, 0.0678], ["N", 0.8333, 0.1667, 0.0678], ["Ga", 0.0, 0.5, 0.1087], ["Ga", 0.1667, 0.8333, 0.1087], ["Ga", 0.0, 0.0, 0.1087], ["Ga", 0.1667, 0.3333, 0.1087], ["Ga", 0.3333, 0.6667, 0.1087], ["Ga", 0.3333, 0.1667, 0.1087], ["Ga", 0.5, 0.5, 0.1087], ["Ga", 0.6667, 0.8333, 0.1087], ["Ga", 0.5, 0.0, 0.1087], ["Ga", 0.6667, 0.3333, 0.1087], ["Ga", 0.8333, 0.6667, 0.1087], ["Ga", 0.8333, 0.1667, 0.1087], ["N", 0.1667, 0.6667, 0.1221], ["N", 0.3333, 1.0, 0.1221], ["N", 0.1667, 0.1667, 0.1221], ["N", 0.3333, 0.5, 0.1221], ["N", 0.5, 0.8333, 0.1221], ["N", 0.5, 0.3333, 0.1221], ["N", 0.6667, 0.6667, 0.1221], ["N", 0.8333, 1.0, 0.1221], ["N", 0.6667, 0.1667, 0.1221], ["N", 0.8333, 0.5, 0.1221], ["N", 0.0, 0.8333, 0.1221], ["N", 1.0, 0.3333, 0.1221], ["Ga", 0.1667, 0.6667, 0.1631], ["Ga", 0.3333, 1.0, 0.1631], ["Ga", 0.1667, 0.1667, 0.1631], ["Ga", 0.3333, 0.5, 0.1631], ["Ga", 0.5, 0.8333, 0.1631], ["Ga", 0.5, 0.3333, 0.1631], ["Ga", 0.6667, 0.6667, 0.1631], ["Ga", 0.8333, 1.0, 0.1631], ["Ga", 0.6667, 0.1667, 0.1631], ["Ga", 0.8333, 0.5, 0.1631], ["Ga", 0.0, 0.8333, 0.1631], ["Ga", 1.0, 0.3333, 0.1631], ["N", 0.0, 0.5, 0.1765], ["N", 0.1667, 0.8333, 0.1765], ["N", 0.0, 0.0, 0.1765], ["N", 0.1667, 0.3333, 0.1765], ["N", 0.3333, 0.6667, 0.1765], ["N", 0.3333, 0.1667, 0.1765], ["N", 0.5, 0.5, 0.1765], ["N", 0.6667, 0.8333, 0.1765], ["N", 0.5, 0.0, 0.1765], ["N", 0.6667, 0.3333, 0.1765], ["N", 0.8333, 0.6667, 0.1765], ["N", 0.8333, 0.1667, 0.1765], ["Ga", 0.0, 0.5, 0.2175], ["Ga", 0.1667, 0.8333, 0.2175], ["Ga", 0.0, 0.0, 0.2175], ["Ga", 0.1667, 0.3333, 0.2175], ["Ga", 0.3333, 0.6667, 0.2175], ["Ga", 0.3333, 0.1667, 0.2175], ["Ga", 0.5, 0.5, 0.2175], ["Ga", 0.6667, 0.8333, 0.2175], ["Ga", 0.5, 0.0, 0.2175], ["Ga", 0.6667, 0.3333, 0.2175], ["Ga", 0.8333, 0.6667, 0.2175], ["Ga", 0.8333, 0.1667, 0.2175], ["N", 0.1667, 0.6667, 0.2309], ["N", 0.3333, 1.0, 0.2309], ["N", 0.1667, 0.1667, 0.2309], ["N", 0.3333, 0.5, 0.2309], ["N", 0.5, 0.8333, 0.2309], ["N", 0.5, 0.3333, 0.2309], ["N", 0.6667, 0.6667, 0.2309], ["N", 0.8333, 1.0, 0.2309], ["N", 0.6667, 0.1667, 0.2309], ["N", 0.8333, 0.5, 0.2309], ["N", 0.0, 0.8333, 0.2309], ["N", 1.0, 0.3333, 0.2309], ["H", 0.3333, 1.0, 0.2522], ["H", 0.1667, 0.1667, 0.2522], ["H", 0.3333, 0.5, 0.2522], ["H", 0.5, 0.8333, 0.2522], ["H", 0.6667, 0.6667, 0.2522], ["H", 0.6667, 0.1667, 0.2522], ["H", 0.8333, 0.5, 0.2522], ["H", 0.0, 0.8333, 0.2522], ["H", 1.0, 0.3333, 0.2522], ["O", 0.3002, 0.1429, 0.9616], ["O", 0.7656, 0.1616, 0.9103], ["Y", 0.6833, 0.979, 0.9373], ["Hf", 0.982, 0.6806, 0.6485], ["O", 0.6945, 0.6518, 0.8496], ["N", 0.9446, 0.6682, 0.749], ["Y", 0.7702, 0.9587, 0.7437], ["Y", 0.4754, 0.8316, 0.7062], ["Y", 0.7791, 0.8608, 0.8236], ["Y", 0.9108, 0.9483, 0.6751], ["Y", 0.6142, 0.2434, 0.8181], ["O", 0.8073, 0.2332, 0.8196], ["Y", 0.594, 0.4025, 0.6481], ["O", 0.3899, 0.6828, 0.6259], ["O", 0.433, 0.2785, 0.8055], ["N", 0.1981, 0.3822, 0.9576], ["O", 0.0363, 0.3361, 0.8762], ["N", 0.0249, 0.661, 0.8537], ["O", 0.2388, 0.9094, 0.8957], ["Y", 0.6833, 0.3098, 0.9167], ["O", 0.2984, 0.7983, 0.7324], ["Y", 0.4201, 0.3393, 0.9363], ["O", 0.8714, 0.2155, 0.7419], ["O", 0.6969, 0.9602, 0.8504], ["Hf", 0.3135, 0.9847, 0.6483], ["Y", 0.0696, 0.2749, 0.718], ["Y", 0.9996, 0.8886, 0.7665], ["O", 0.8994, 0.4757, 0.9042], ["O", 0.1505, 0.2949, 0.7999], ["N", 0.3799, 0.1792, 0.6297], ["O", 0.3819, 0.6233, 0.6849], ["N", 0.1533, 0.8282, 0.6269], ["O", 0.1627, 0.8195, 0.9618], ["Y", 0.3893, 0.9551, 0.7644], ["Y", 0.4202, 0.5131, 0.7216], ["Y", 0.2154, 0.0585, 0.7173], ["O", 0.9594, 0.4713, 0.9621], ["O", 0.1237, 0.6973, 0.6792], ["N", 0.3505, 0.4463, 0.9026], ["Y", 0.2106, 0.5875, 0.6545], ["Y", 0.2046, 0.1257, 0.81], ["Hf", 0.6303, 0.0373, 0.6531], ["O", 0.1712, 0.5974, 0.9219], ["O", 0.615, 0.3196, 0.9597], ["O", 0.7357, 0.4858, 0.8069], ["O", 0.2176, 0.4937, 0.7395], ["O", 0.6229, 0.7299, 0.7266], ["N", 0.7769, 0.5941, 0.6281], ["Y", 0.9347, 0.2231, 0.7886], ["Y", 0.4665, 0.8406, 0.831], ["O", 0.1894, 0.0298, 0.6725], ["O", 0.7187, 0.2202, 0.6754], ["Y", 0.8044, 0.1898, 0.8642], ["O", 0.0042, 0.0181, 0.6283], ["O", 0.7319, 0.8429, 0.9629], ["O", 0.6419, 0.5031, 0.9106], ["O", 0.4828, 0.988, 0.6233], ["Y", 0.5465, 0.5195, 0.8112], ["Y", 0.3489, 0.581, 0.936], ["O", 0.291, 0.7479, 0.7976], ["Y", 0.7658, 0.6403, 0.7166], ["N", 0.9685, 0.982, 0.7228], ["O", 0.8846, 0.7357, 0.6791], ["N", 0.2332, 0.0351, 0.7675], ["Y", 0.5094, 0.6247, 0.8752], ["Y", 0.1379, 0.5745, 0.8775], ["Y", 0.8198, 0.4544, 0.7695], ["O", 0.7898, 0.1443, 0.6248], ["O", 0.1496, 0.3623, 0.6281], ["O", 0.5022, 0.9701, 0.9588], ["O", 0.5715, 0.5136, 0.6831], ["Y", 0.9359, 0.3058, 0.655], ["Y", 0.6561, 0.2014, 0.7231], ["Y", 0.5497, 0.666, 0.6542], ["O", 0.3814, 0.4729, 0.8407], ["O", 0.4755, 0.4774, 0.6263], ["O", 0.0271, 0.1835, 0.6755], ["Y", 0.0029, 0.6524, 0.935], ["O", 0.8545, 0.1552, 0.9615], ["N", 0.9951, 0.5091, 0.6317], ["O", 0.2822, 0.2805, 0.7203], ["O", 0.0287, 0.483, 0.7854], ["O", 0.4498, 0.1817, 0.9125], ["N", 0.2017, 0.1056, 0.8577], ["O", 0.4427, 0.4821, 0.7675], ["O", 0.6147, 0.2208, 0.7709], ["Y", 0.1057, 0.6173, 0.7228], ["O", 0.4346, 0.1219, 0.7266], ["O", 0.5666, 0.7354, 0.8086], ["N", 0.6754, 0.8963, 0.6692], ["O", 0.0176, 0.8668, 0.815], ["O", 0.4443, 0.0269, 0.8294], ["Y", 0.2213, 0.3161, 0.867], ["O", 0.3627, 0.7033, 0.8651], ["Y", 0.2557, 0.5185, 0.7846], ["Y", 0.3288, 0.9903, 0.938], ["Y", 0.0584, 0.8686, 0.8709], ["Y", 0.0698, 0.6905, 0.8091], ["O", 0.0564, 0.4338, 0.6913], ["Y", 0.9996, 0.3418, 0.9337], ["Y", 0.7901, 0.5318, 0.8681], ["O", 0.5844, 0.9845, 0.7385], ["O", 0.4469, 0.9667, 0.6763], ["O", 0.5213, 0.5448, 0.9605], ["O", 0.8935, 0.7575, 0.9067], ["O", 0.8376, 0.6571, 0.9619], ["O", 0.5887, 0.7533, 0.9159], ["Hf", 0.7167, 0.6815, 0.9332], ["Y", 0.448, 0.2785, 0.7591], ["N", 0.8712, 0.9913, 0.7846], ["Y", 0.3965, 0.1027, 0.8699], ["Y", 0.189, 0.1993, 0.6453], ["N", 0.6549, 0.2876, 0.8657], ["O", 0.6732, 0.4176, 0.7322]]}, "definitions": "The barrier for holes is the channel's valence edge less the insulator's, and that for electrons is the insulator's conduction edge less the channel's. By our own rule, the glass's valence edge passes over one filled level for every 20 anions, which in oxides usually puts it 0.2 to 0.7 eV under the highest, and with nitrogen can put it further. Its conduction edge passes over up to as many empty levels that are spread over fewer than ten atoms.", "run_times": ["r²SCAN and HSE06 on the channel's crystal (4 atoms): 11 s on 16 vCPUs (Intel Xeon).", "melt, quench and vibrations of the glass with PET-MAD, 6 runs (99 atoms): 1,020 to 1,263 s each on 4 vCPUs (Intel Xeon).", "r²SCAN relaxation of the glass in the DFT code, 6 runs (99 atoms): 107 to 675 s each on 16 vCPUs (AMD EPYC, Intel Xeon).", "levels of the glass in the DFT code, once with HSE06 and twice with dielectric-dependent PBE0, 6 runs (99 atoms): 338 to 445 s each on 16 vCPUs (AMD EPYC, Intel Xeon).", "melt and quench of the insulator on the channel with PET-MAD, 10 runs (282 atoms): 803 to 6,969 s each on 16 vCPUs (AMD EPYC, Intel Xeon).", "r²SCAN relaxation of the stack in the DFT code, 10 runs (372 atoms): 495 to 2,104 s each on 16 vCPUs (AMD EPYC, Intel Xeon)."]}